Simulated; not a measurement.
{"formula": "K3Dy2TmSe6", "space_group": "C2/m", "property": "refractive index and optical absorption", "method": {"name": "r²SCAN+rVV10 by independent particles, moved to HSE06's gap, without excitons, local fields, phonons or spin–orbit coupling", "program": "our DFT code", "known_error": "We have no test with 4f electrons held in the core, and in our tests on 54 other crystals with direct gaps over 1.2 eV, it missed the refractive index measured below the gap by 3% on average."}, "notes": ["The 4f electrons of Dy and Tm are held in the core, so every transition from or to them is missing, and the real crystal can absorb light below these onsets.", "The onsets share the error of HSE06's gap. In our tests on six semiconductors with 4f electrons in the core, HSE06's gap was narrower than the measured one, mostly an edge of absorption, by 0.35 eV on average and by up to 0.6.", "Coordinates of k are in the reciprocal axes of the conventional cell.", "The remaining notes are on the crystal's structure and ground state.", "Dy and Tm are calculated as trivalent, with their 4f electrons held in the core, so those moments and levels are left out. Their PAW files are pslibrary's, regenerated with an added f projector that was set by agreement with VASP.", "Tm's empty 4f level may really lie below the conduction band, and narrow the gap.", "The gap in r²SCAN+rVV10 is usually too narrow, unless a real 4f level lies inside it."], "structure": {"cell": {"a": 7.184, "b": 12.444, "c": 7.92, "beta": 107.6}, "sites": [["K", "2a", 0, 0, 0], ["K", "4g", 0, 0.3326, 0], ["Dy", "4h", 0, 0.1666, 0.5], ["Tm", "2d", 0, 0.5, 0.5], ["Se", "4i", 0.2388, 0, 0.7068], ["Se", "8j", 0.2339, 0.3349, 0.7065]], "relaxed_in": "r²SCAN+rVV10", "starting_structure": "a calculated one from the Alexandria database"}, "values": {"refractive_index_at_long_wavelengths": 2.28, "electronic_permittivity": 5.18, "refractive_index_at_589_nm": 2.41, "refractive_index_at_589_nm_by_polarisation": {"perpendicular to the ab plane": 2.3, "along a": 2.47, "along b": 2.47}, "birefringence_at_long_wavelengths": 0.122, "birefringence_at_589_nm": 0.167, "abbe_number": 12, "onset_of_direct_absorption_at_1_per_μm_eV": 3.58, "onset_above_band_gap_eV": 0.85, "onset_of_direct_absorption_at_10_per_μm_eV": 3.67, "direct_absorption_at_589_nm_per_μm": 0, "efficiency_of_an_ideal_solar_cell_0.5_μm_thick_by_direct_absorption_percent": 0.7}, "ground_state": {"method": "r²SCAN+rVV10", "program": "our DFT code", "energy_above_hull_meV_per_atom": 0, "magnetic_order_without_4f_moments": "none"}, "notes_on_the_results": {"notes": ["Every transition is moved up by 0.51 eV, which makes the least direct gap 3.28 eV, as in HSE06. The band gap in HSE06 is 2.72 eV, and without phonons nothing is absorbed between the two.", "The transition across r²SCAN+rVV10's least direct gap, at a point near k = (0, 0.85, 0), is forbidden or nearly so: its Kane energy 2|p|²/m is under 0.01 eV. The first transition at that point whose mean Kane energy is 1 eV or more lies 0.49 eV higher.", "The polarisations' onsets lie close together: their spread, from where one reaches 1 per μm to where all do, is 0.07 eV.", "Up to 10 eV, the mean ε₂, smoothed by 0.1 eV, has peaks of 9.6 at 4.1 eV, 8.3 at 6.7 eV and 8.0 at 7.7 eV.", "Sunlight (AM1.5G) offers 3.8 mA/cm² above the band gap of 2.72 eV, of which a film 500 nm thick on a mirror, with no reflection at its front, absorbs 0.3 by direct transitions. With only the radiative loss of a perfect absorber with that gap, a film's efficiency would be 0.7%. With so indirect a gap a real film also absorbs with a phonon's help, as silicon does, and could be far more efficient."]}, "run_times": {"this_property": ["Our DFT code, HSE06 single point with band energies (12 atoms, 30 k-points, bands at 6 k-points): 6.3 min on 16 vCPUs (Intel Xeon).", "Our DFT code, r²SCAN+rVV10 single point with independent-particle optics (12 atoms, 60 k-points, 30-point k-mesh for the optics, 154 bands, k·p interpolation between the k-points): 2.7 min on 4 vCPUs (Intel Xeon).", "Our DFT code, r²SCAN+rVV10 single point with independent-particle optics (12 atoms, 60 k-points, 1 k-point for the optics, 41 empty bands): 69 s on 4 vCPUs (Intel Xeon).", "Together these used 1.9 vCPU-hours."]}}